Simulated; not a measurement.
{"material": "amorphous Ta₀.₉Al₀.₁O₂.₄ on SiGe", "family": "amorphous insulators on silicon, germanium and other cubic channels", "design": {"channel": "SiGe", "host": "Ta", "guest": "Al", "share": 0.1, "nitrogen": 0}, "what": "one cell of amorphous Ta₀.₉Al₀.₁O₂.₄", "formula": "Al3Ta27O72", "method": "Quenched from the melt with the learned potential PET-MAD, which also gave the vibrations, and relaxed with its cell in r²SCAN (our DFT code). The gap with vibrations is from one snapshot, so its difference from the gap at rest is noisy. A gap is at Γ. It passes over one filled level for every 20 anions, and up to as many empty ones that are spread over fewer than ten atoms. The optical permittivity is from r²SCAN in VASP.", "check_against_measurements": {"summary": "This method failed its check, against internal photoemission from one group on 12 channels and photoemission from seven groups on silicon. Between channels, a change in the insulator's conduction edge over the channel's valence edge was 0.68 eV off (root mean square), where 0.5 was allowed and predicting no change gives 0.70. A change of insulator was 0.69 eV off for electrons, against 0.64, and 0.87 for holes, against 0.92. Without silica, both were about twice as far off as predicting no change. Against internal photoemission, the conduction edges of insulators other than silica lay 0.5 eV too low on silicon, on average, and 0.5 eV too high on germanium. Barriers for holes were 0.7 eV too high on average, and Al₂O₃'s and HfO₂'s on silicon 0.9 to 2.3 eV too high. Nine of the alloy channels weren't compared, SiGe among them. The channel's gap, which the barrier for electrons subtracts, is unchecked, as are the density, the permittivity and the bonds.", "properties": {}}, "caveats": ["By our own rule, a cell is partly crystallised if its cations' strongest Bragg peak is over half a perfect crystal's. Glassy ones have 0.15 to 0.4 of it, and some lie between.", "The hybrid's gaps of these glasses can miss those of real films by about 2 eV either way. Silica's is 9.9 eV against a measured 8.9 (Afanas'ev and Stesmans, 2000)."], "quench_ps": 13.8, "partly_crystallised": false, "density_g_cm3": 6.537, "optical_permittivity_zz": 3.781, "gap_ev": {"r2scan": 3.895, "hse06": 4.962, "dielectric_dependent_pbe0": 5.864, "dielectric_dependent_pbe0_with_vibrations": 5.678}, "cations": {"Al": {"anions_around": 4.333, "median_bond_angstrom": 1.766}, "Ta": {"anions_around": 5.481, "median_bond_angstrom": 1.954}}, "largest_force_left_ev_angstrom": 0.063, "structure_from_learned_potential": {"lattice_angstrom": [[11.539, 0.0, 0.0], [0.0, 11.539, 0.0], [0.0, 0.0, 11.539]], "sites_fractional": [["O", 0.6108, 0.139, 0.9166], ["O", 0.5605, 0.5104, 0.8269], ["O", 0.1215, 0.3629, 0.9439], ["O", 0.0574, 0.4091, 0.3699], ["Ta", 0.9267, 0.4412, 0.2706], ["Ta", 0.1571, 0.4863, 0.8571], ["O", 0.3357, 0.9648, 0.2638], ["Ta", 0.2833, 0.2399, 0.9112], ["O", 0.5302, 0.6818, 0.537], ["O", 0.119, 0.7395, 0.4037], ["Ta", 0.8559, 0.1876, 0.4529], ["O", 0.1466, 0.9491, 0.6308], ["O", 0.4105, 0.7187, 0.0195], ["O", 0.8748, 0.6887, 0.7575], ["O", 0.5111, 0.375, 0.2392], ["Ta", 0.1654, 0.2978, 0.4438], ["Ta", 0.7764, 0.7579, 0.0561], ["Ta", 0.4785, 0.6392, 0.1612], ["O", 0.6306, 0.7308, 0.1215], ["Ta", 0.757, 0.0544, 0.6588], ["O", 0.203, 0.1925, 0.7548], ["O", 0.4829, 0.0896, 0.4229], ["O", 0.9748, 0.3961, 0.1295], ["Al", 0.5366, 0.149, 0.5544], ["O", 0.199, 0.141, 0.4904], ["O", 0.6888, 0.1168, 0.5133], ["O", 0.8426, 0.0604, 0.3179], ["O", 0.1222, 0.9467, 0.2983], ["O", 0.1802, 0.3154, 0.1667], ["O", 0.3579, 0.0033, 0.7281], ["O", 0.1606, 0.1575, 0.9894], ["O", 0.652, 0.4311, 0.4127], ["O", 0.2161, 0.837, 0.9271], ["Ta", 0.9364, 0.711, 0.4053], ["O", 0.9236, 0.2397, 0.9719], ["O", 0.1502, 0.6193, 0.9477], ["O", 0.926, 0.8487, 0.3291], ["O", 0.153, 0.6841, 0.6668], ["O", 0.4274, 0.4891, 0.6285], ["O", 0.8129, 0.9, 0.1517], ["O", 0.2933, 0.8387, 0.4722], ["Ta", 0.9867, 0.6309, 0.6621], ["Ta", 0.3801, 0.3397, 0.6617], ["Al", 0.673, 0.3805, 0.5584], ["O", 0.9838, 0.7817, 0.5645], ["O", 0.7373, 0.3616, 0.8568], ["O", 0.5757, 0.9721, 0.2014], ["Ta", 0.2466, 0.0869, 0.6431], ["O", 0.767, 0.8988, 0.6821], ["Ta", 0.3727, 0.8022, 0.8922], ["Ta", 0.4877, 0.0754, 0.8377], ["O", 0.8283, 0.3034, 0.3169], ["O", 0.2301, 0.3601, 0.5799], ["O", 0.4257, 0.2449, 0.7997], ["O", 0.3799, 0.7435, 0.2557], ["O", 0.7694, 0.1124, 0.0688], ["O", 0.0087, 0.2174, 0.4396], ["O", 0.8936, 0.0745, 0.5737], ["Ta", 0.1002, 0.765, 0.0358], ["Ta", 0.7238, 0.0439, 0.2009], ["O", 0.7685, 0.692, 0.4268], ["O", 0.5487, 0.3012, 0.5959], ["O", 0.3826, 0.1816, 0.5927], ["Al", 0.7592, 0.7856, 0.7796], ["O", 0.3932, 0.7001, 0.768], ["O", 0.7595, 0.8385, 0.9221], ["O", 0.9548, 0.6061, 0.2847], ["O", 0.7582, 0.6011, 0.9748], ["Ta", 0.6359, 0.6006, 0.4448], ["O", 0.1709, 0.7475, 0.1741], ["O", 0.2916, 0.4137, 0.8002], ["O", 0.3549, 0.5241, 0.1803], ["O", 0.0392, 0.4966, 0.7481], ["O", 0.0076, 0.1321, 0.1829], ["O", 0.5469, 0.5226, 0.063], ["O", 0.8006, 0.1324, 0.7946], ["Ta", 0.7676, 0.2198, 0.9325], ["O", 0.9445, 0.7151, 0.0499], ["O", 0.5785, 0.0743, 0.6893], ["Ta", 0.659, 0.4782, 0.9534], ["O", 0.0398, 0.9163, 0.0789], ["Ta", 0.2539, 0.8276, 0.3082], ["O", 0.9375, 0.569, 0.5263], ["O", 0.6286, 0.7209, 0.7557], ["O", 0.8039, 0.3059, 0.554], ["O", 0.6418, 0.1816, 0.2578], ["O", 0.3978, 0.1924, 0.1906], ["Ta", 0.9857, 0.9714, 0.223], ["Ta", 0.1555, 0.806, 0.5581], ["Ta", 0.0571, 0.2473, 0.078], ["Ta", 0.343, 0.3583, 0.19], ["O", 0.7669, 0.4884, 0.2268], ["Ta", 0.5275, 0.6135, 0.6961], ["O", 0.6902, 0.3383, 0.0669], ["O", 0.5566, 0.6121, 0.3052], ["O", 0.6624, 0.5258, 0.6072], ["O", 0.4893, 0.9153, 0.8921], ["O", 0.2933, 0.3305, 0.352], ["Ta", 0.668, 0.3535, 0.2388], ["O", 0.3487, 0.3402, 0.0207], ["Ta", 0.458, 0.0695, 0.2693], ["O", 0.3674, 0.1063, 0.9501]]}, "structure_after_r2scan": {"lattice_angstrom": [[11.411, -0.118, 0.088], [-0.118, 11.685, -0.279], [0.088, -0.279, 11.665]], "sites_fractional": [["O", 0.6046, 0.1387, 0.9083], ["O", 0.563, 0.5114, 0.8306], ["O", 0.1194, 0.3636, 0.9436], ["O", 0.0583, 0.4071, 0.379], ["Ta", 0.9308, 0.4385, 0.2796], ["Ta", 0.1537, 0.4844, 0.8578], ["O", 0.3387, 0.966, 0.2577], ["Ta", 0.2813, 0.2486, 0.906], ["O", 0.5283, 0.6744, 0.5468], ["O", 0.1204, 0.7486, 0.4042], ["Ta", 0.8528, 0.185, 0.4483], ["O", 0.1322, 0.9593, 0.6358], ["O", 0.4208, 0.7191, 0.0333], ["O", 0.8809, 0.7005, 0.757], ["O", 0.5121, 0.3732, 0.2403], ["Ta", 0.1644, 0.2959, 0.4443], ["Ta", 0.7787, 0.7532, 0.0569], ["Ta", 0.4783, 0.6367, 0.1719], ["O", 0.6375, 0.7251, 0.1329], ["Ta", 0.7556, 0.055, 0.6554], ["O", 0.2013, 0.1995, 0.7479], ["O", 0.4842, 0.095, 0.4146], ["O", 0.9794, 0.3919, 0.1384], ["Al", 0.5377, 0.1484, 0.5506], ["O", 0.1938, 0.1416, 0.4898], ["O", 0.6897, 0.114, 0.5083], ["O", 0.8408, 0.0611, 0.3116], ["O", 0.1209, 0.9517, 0.3017], ["O", 0.1811, 0.3092, 0.1643], ["O", 0.3559, 0.0116, 0.7142], ["O", 0.1553, 0.161, 0.9768], ["O", 0.649, 0.4294, 0.4151], ["O", 0.222, 0.8291, 0.9352], ["Ta", 0.9362, 0.7155, 0.4062], ["O", 0.918, 0.2396, 0.9748], ["O", 0.1558, 0.6152, 0.9533], ["O", 0.9241, 0.8445, 0.3253], ["O", 0.1551, 0.6968, 0.6622], ["O", 0.431, 0.4832, 0.6319], ["O", 0.8168, 0.9019, 0.1491], ["O", 0.2889, 0.8631, 0.4751], ["Ta", 0.9913, 0.6341, 0.6613], ["Ta", 0.3813, 0.3363, 0.6618], ["Al", 0.675, 0.3827, 0.5567], ["O", 0.9803, 0.7855, 0.5647], ["O", 0.7344, 0.3572, 0.8591], ["O", 0.5736, 0.9712, 0.1886], ["Ta", 0.2411, 0.0906, 0.6363], ["O", 0.7665, 0.9045, 0.6883], ["Ta", 0.3784, 0.7906, 0.9056], ["Ta", 0.4784, 0.0719, 0.8294], ["O", 0.8262, 0.3013, 0.3161], ["O", 0.2313, 0.3594, 0.5797], ["O", 0.4249, 0.2475, 0.7962], ["O", 0.3808, 0.7448, 0.267], ["O", 0.7612, 0.1059, 0.057], ["O", 0.0088, 0.2116, 0.4248], ["O", 0.8924, 0.0788, 0.5661], ["Ta", 0.1033, 0.7612, 0.0428], ["Ta", 0.7237, 0.0416, 0.1894], ["O", 0.7684, 0.6897, 0.4322], ["O", 0.5526, 0.2995, 0.5964], ["O", 0.3827, 0.1822, 0.5864], ["Al", 0.7623, 0.7929, 0.7816], ["O", 0.3938, 0.6859, 0.7809], ["O", 0.7583, 0.8327, 0.9284], ["O", 0.962, 0.6022, 0.2919], ["O", 0.7589, 0.5972, 0.974], ["Ta", 0.6343, 0.5967, 0.4492], ["O", 0.1738, 0.7497, 0.1785], ["O", 0.2921, 0.4131, 0.8035], ["O", 0.3562, 0.5203, 0.1895], ["O", 0.0401, 0.5049, 0.7473], ["O", 0.0057, 0.1258, 0.1722], ["O", 0.5485, 0.5205, 0.0696], ["O", 0.8013, 0.1376, 0.7882], ["Ta", 0.7611, 0.2189, 0.931], ["O", 0.9453, 0.7095, 0.0572], ["O", 0.5781, 0.0771, 0.6824], ["Ta", 0.6563, 0.4757, 0.9543], ["O", 0.0453, 0.9111, 0.0835], ["Ta", 0.2554, 0.8362, 0.3125], ["O", 0.942, 0.5731, 0.5246], ["O", 0.632, 0.7218, 0.758], ["O", 0.8057, 0.3088, 0.5475], ["O", 0.6392, 0.1784, 0.252], ["O", 0.3975, 0.1907, 0.1845], ["Ta", 0.9852, 0.9712, 0.2254], ["Ta", 0.151, 0.8172, 0.5603], ["Ta", 0.0536, 0.2432, 0.0757], ["Ta", 0.3442, 0.3541, 0.1903], ["O", 0.7702, 0.4845, 0.2349], ["Ta", 0.5312, 0.6091, 0.7018], ["O", 0.6888, 0.3355, 0.0675], ["O", 0.5559, 0.6109, 0.3121], ["O", 0.6664, 0.5263, 0.6099], ["O", 0.4795, 0.9161, 0.8834], ["O", 0.2919, 0.3244, 0.3499], ["Ta", 0.6706, 0.3504, 0.2372], ["O", 0.3527, 0.3408, 0.0215], ["Ta", 0.4619, 0.0751, 0.2618], ["O", 0.3606, 0.1132, 0.9393]]}, "run_times": ["r²SCAN and HSE06 on the channel's crystal in our DFT code (8 atoms): 40 s on 16 vCPUs (AMD EPYC).", "melt, quench and vibrations of the glass with PET-MAD, 6 runs (102 atoms): 797 to 1,451 s each on 4 vCPUs (AMD EPYC, Intel Xeon).", "r²SCAN relaxation of the glass in our DFT code, 6 runs (102 atoms): 92 to 294 s each on 16 vCPUs (AMD EPYC).", "levels of the glass in our DFT code, once with HSE06 and twice with dielectric-dependent PBE0, 6 runs (102 atoms): 207 to 438 s each on 16 vCPUs (AMD EPYC, Intel Xeon).", "melt and quench of the insulator on the channel with PET-MAD, 10 runs (220 atoms): 564 to 1,310 s each on 16 vCPUs (AMD EPYC, Intel Xeon).", "r²SCAN relaxation of the stack in our DFT code, 10 runs (220 atoms): 150 to 591 s each on 16 vCPUs (AMD EPYC, Intel Xeon)."]}